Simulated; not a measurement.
{"formula": "CaCO3", "space_group": "Pnma", "property": "the electronic and static permittivities, Born charges and optical vibrations at Γ", "method": {"name": "the dielectric response, starting from the crystal as relaxed in r²SCAN", "program": "our DFT code", "run_in": "r²SCAN", "as_run": ["Our DFT code calculated the response to a field and the vibrations at Γ by perturbation theory in r²SCAN, for the relaxed crystal."], "by_quantity": ["birefringence: r²SCAN, of the electrons alone, at long wavelengths; in size", "refractive index: r²SCAN, of the electrons alone, at long wavelengths"], "in_general": "Perturbation theory gives the electronic permittivity and, except in most magnets, the Born charges. Where it can't take the ground state's functional, another stands in. Harmonic vibrations give the ions' part. Against measurements, r²SCAN's electronic permittivity was typically 5% off (HSE06's 2%), at worst 31% high or 66% low, and the top frequency 3%. Across 120 crystals, r²SCAN's static permittivity was typically 4% off below 20, and 21% above. Our DFT code gives the electrons' response and force constants. A repeat uses VASP. Our own scripts take slopes where runs give only forces or Berry phases, impose symmetry and sum rules, find the modes, and apply Gonze and Lee's formulas."}, "notes": ["Our DFT code calculated the response to a field and the vibrations at Γ by perturbation theory in r²SCAN, for the relaxed crystal."], "structure": {"cell": {"a": 5.695, "b": 4.956, "c": 7.945}, "sites": [["Ca", "4c", 0.2404, 0.25, 0.0848], ["C", "4c", 0.0866, 0.25, 0.7377], ["O", "4c", 0.0972, 0.25, 0.5769], ["O", "8d", 0.0884, 0.0258, 0.8195]], "relaxed_in": "r²SCAN", "starting_structure": "a measured one from the Crystallography Open Database"}, "values": {"electronic_permittivity": 2.76, "static_permittivity": 9.1, "refractive_index": 1.661, "birefringence": 0.159, "lowest_optical_vibration_at_Γ_in_cm⁻¹": 96, "highest_vibration_at_Γ_without_the_longitudinal_shift_in_cm⁻¹": 1590, "highest_vibration_at_Γ_with_the_longitudinal_shift_in_cm⁻¹": 1601}, "notes_on_the_results": {"notes": ["Electronic permittivity ε∞, with the ions held: 2.42 along a, 2.93 along b and 2.93 along c, with a mean of 2.76. Well below the gap and above the vibrations, the mean gives a refractive index of 1.661, and the birefringence is 0.159.", "Born charges in e, as means over directions: Ca +2.48, C +2.04 (principal values +0.45, +2.79 and +2.87), O1 −1.48 (principal values −2.29, −1.24 and −0.92), O2 −1.52 (principal values −2.33, −1.30 and −0.92).", "Static permittivity, with the ions free and the cell held: 6.90 along a, 12.1 along b and 8.28 along c, with a mean of 9.09. Of the 6.33 that the ions add to the mean, 1.82 comes from the vibration at 214 cm⁻¹ (kinetic energy 51% Ca and 44% O), 1.35 from that at 210 cm⁻¹ (59% Ca and 32% O) and 1.06 from that at 96 cm⁻¹ (91% O). The polar vibrations' mean frequency, weighted by what each adds and taken over inverse squares, is 170 cm⁻¹.", "Optical vibrations at Γ, without the longitudinal shift, run from 96 to 1590 cm⁻¹, and number 57. The lowest one's kinetic energy is 91% O, and the highest one's 71% C and 29% O. With the field that a long polar wave brings, the highest frequency in any direction is 1601 cm⁻¹."]}, "run_times": {"this_calculation": ["Our DFT code, r²SCAN DFPT Γ-point phonons, permittivity and Born charges with their ground state (20 atoms, 54 k-points): 6.2 min on 16 vCPUs (AMD EPYC)."]}}